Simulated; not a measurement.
{"formula": "Sr2IrO4", "space_group": "I4_1/acd", "property": "magnetic ground state among collinear orders", "method": {"name": "r²SCAN", "program": "The DFT code, and the DFT code for spin–orbit coupling, in r²SCAN's locally collinear form", "known_error": "On oxides and halides that come out as metals without a U in our tests, it told rightly whether a magnet has a net moment or is an antiferromagnet in 25 of 44, and gave moments to 32 of 38 that have no magnetic order."}, "notes": ["The moments are spins alone, and a site's is that within a sphere whose radius is about 0.4 of its atom's shortest bond. That holds only a third to three quarters of a 4d or 5d ion's spin.", "A label such as O2 counts that element's sites, in the structure's order.", "The values with spin–orbit coupling rest on a further run, with no atom moved and the spins started along c. All the others leave it out.", "Without a U, r²SCAN can turn an insulating oxide or halide with moments into a metal.", "The magnetic orders were compared without spin–orbit coupling, which is strong on Ir, and can change which is lowest.", "r²SCAN can give a metal moments that are too large, or that the real one lacks, and can choose the wrong order."], "caution": "Some of these results are doubtful; see the notes after them.", "structure": {"origin_choice": 2, "cell": {"a": 5.477, "c": 25.912}, "sites": [["Sr", "16d", 0, 0.25, 0.0504], ["Ir", "8a", 0, 0.25, 0.375], ["O", "16d", 0, 0.25, 0.2953], ["O", "16f", 0.1954, 0.4454, 0.125]], "relaxed_in": "r²SCAN", "starting_structure": "a measured one from the Crystallography Open Database"}, "values": {"magnetic_order": "ferromagnetic", "kind_of_order_is_decided_in_this_method": false, "net_moment_μB_per_formula_unit": 0.99, "magnetisation_T": 0.12, "site_moments_μB": {"Ir": 0.47, "O2": 0.13}, "spin_polarisation_at_fermi_level_percent": -79, "with_spin_orbit": {"sizes_of_spin_moments_μB": {"Ir": 0.2}, "net_spin_moment_μB_per_formula_unit": 0.43}, "without_it_on_the_same_k_points": {"sizes_of_spin_moments_μB": {"Ir": 0.45}, "net_spin_moment_μB_per_formula_unit": 0.94}, "list_of_orders": [{"order": "parallel spins", "energy_meV_per_magnetic_atom": 0}, {"order": "spins opposed in none of the Ir–Ir pairs at 3.87 Å and all at 7.03 Å", "energy_meV_per_magnetic_atom": 0.3}, {"order": "spins opposed in none of the Ir–Ir pairs at 3.87 Å and half at 7.03 Å", "energy_meV_per_magnetic_atom": 0.5}, {"order": "parallel spins (0.5 μB on only half of the Ir)", "energy_meV_per_magnetic_atom": 12.8}]}, "measured": ["The measured magnetic order is antiferromagnetic, with k = (1, 1, 1), at 4 K, by neutron diffraction, on a single crystal (Ye et al., arXiv:1302.2890, 2013).", "The measured ordered moment of its Ir atoms is 0.208 μB, at 4 K, by neutron diffraction, on a single crystal (Ye et al., arXiv:1302.2890, 2013).", "A real order can be non-collinear, or repeat over a longer distance than any of the few arrangements that are calculated.", "An ordered moment that is measured by neutrons includes the orbital part, and in an antiferromagnet is lowered by zero-point fluctuations of the spins, while a calculated one is the spin within a sphere.", "Measured: ordered moment 0.208 μB (tetragonal layered perovskite, single crystal, for Ir, 4 K, single-crystal neutron diffraction).", "Measured: saturation moment per atom 0.02 μB (weak ferromagnetic net moment from canted spins).", "Measured: saturation moment per atom 0.02 μB (weak ferromagnetic moment from spin canting, approximate)."], "ground_state": {"method": "r²SCAN", "program": "The DFT code, and the DFT code for spin–orbit coupling, in r²SCAN's locally collinear form", "energy_above_hull_meV_per_atom": 7}, "notes_on_the_results": {"notes": ["By their coarse meshes of k-points, the list's energies can be several meV off.", "The polarisation is averaged over about 0.1 eV, and is negative since it favours the minority spin.", "The magnetic order is undecided, since the lowest states are too close to rank with confidence. One of them has opposed spins and no net moment, and the values are for another. The pairs that O bridges at over 140° are Ir–O–Ir at 3.87 Å (155°).", "This is the lowest state found from 16 collinear starts. The list's distances and energies, per Ir, are from rougher runs with fewer k-points, on the structure relaxed from parallel spins. With the full k-points, and relaxed only where that promised a gain, the best other state of short period lies 0.5 meV per Ir higher. An order that turns over less often, as with two layers up and two down, lies closer to parallel spins, at +0.3 meV per Ir with the full k-points, but isn't counted as the best other state. The list leaves out further states, from +21 up.", "The Ir ions lie on a symmetry axis and, by a rough count from the net moment, may have their d level partly filled. Uniform strains that split it led to no clearly lower state, but no run started from a Jahn–Teller distortion that alternates from ion to ion. So r²SCAN could have missed a gap that needs such a distortion, or an order of the orbitals or charges.", "The ground state's Fermi level lies about 0.7 eV below a gap of about 0.8 eV, with 4 holes between them for every 28 atoms. The majority spin has a gap of 1.54 eV, with the Fermi level within 0.05 eV of its lower edge.", "The run with the coupling was started afresh, and also from larger moments. The starts ended within 0.1 meV per atom of each other, and the first is given.", "With spin–orbit coupling, Ir's spin density can point many ways within each atom, and r²SCAN has no unique form for that. The run with it takes the locally collinear form, which follows the spin's direction at each point. The gap and Ir's spin can depend strongly on that choice, and on the code. The projected form, which is the DFT code's default and takes only the spin along one axis, tends to give narrower gaps, and the multicollinear form wider ones. None is known to be the most accurate.", "The integral of the spin density's size, whatever its direction, is 0.46 μB per formula unit with the coupling and 0.98 without it."]}}